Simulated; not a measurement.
{"formula": "NaBi5Nb4O18", "space_group": "Cm", "property": "relaxed structure and formation energy", "method": {"name": "r²SCAN", "program": "dft", "known_error": "On oxides and halides in our tests, it missed measured formation enthalpies by 0.07 eV per atom and volumes by 1% on average. Its competing phases and elements may have used any of our builds. Put on one zero, their energies agreed within 0.13 meV per atom in nine of ten, but about one magnetic run in fifty ended in another state."}, "notes": ["A learned potential took the relaxation's first steps, and DFT finished it. No distortion of lower symmetry was looked for, except any that an order of spins or orbitals brings, so the crystal may be unstable against one.", "The values with spin–orbit coupling rest on a further run, with no atom moved. All the others leave it out. In our tests on four compounds of Pb, formation energies lay 0.12 eV per atom below measured enthalpies on average without the coupling, and 0.03 below with it.", "The hull is built from a list of measured and predicted phases of these elements, in the same method. Most of those were relaxed by a learned potential and then loosely by DFT, which in a few left the potential's cell as it was.", "In our tests the cohesive energies of 22 transition metals missed by 0.4 eV per atom on average, and a compound carries its elements' errors in proportion.", "Without spin–orbit coupling, which lowers free atoms of Tl, Pb, Bi and Po, the cohesive energy is too high.", "A label such as Bi1 counts that element's sites, in the structure's order.", "The formation energy is relative to bcc Na, rhombohedral Bi, bcc Nb and O₂ molecules.", "Our list of phases has no other structure of this formula, so none was compared.", "The relaxed crystal is itself among the listed phases, one from the Materials Project.", "With spin–orbit coupling a gap in r²SCAN is usually too narrow, so it needn't be nearer the real one than the gap without."], "values": {"formation_energy_eV_per_atom": -2.211, "energy_above_hull_meV_per_atom": 0, "cohesive_energy_eV_per_atom": 5.4, "band_gap_eV": 3.22, "gap_is_direct": false, "least_direct_gap_eV": 3.31, "density_g_per_cm3": 7.54, "volume_Å3_per_atom": 13.59, "magnetic_order": "none", "formation_energy_with_spin_orbit_eV_per_atom": -2.125, "band_gap_with_spin_orbit_eV": 3.0, "least_direct_gap_with_spin_orbit_eV": 3.13, "dimensions_of_bonding": 3, "is_polar": true, "nearest_neighbours_Å": {"Nb–O": 1.85, "Bi–O": 2.17, "Na–O": 2.42}, "neighbours": {"Na": "8 O at 2.42 to 2.69 Å [1 more O at 3.08 Å]", "Bi1": "8 O at 2.21 to 2.68 Å", "Bi2 and Bi3": "6 O at 2.17 to 2.60 Å [more O from 3.11 Å]", "Nb1 and Nb2": "6 O at 1.85 to 2.21 Å [NbO₆ octahedron, uneven bonds, angles 78 to 101°]", "O1 and O2": "2 Nb at 2.14 to 2.15 Å, 1 Bi at 2.21 to 2.23 Å and 1 Na at 2.42 to 2.49 Å", "O3 and O10": "1 Nb at 1.87 Å and 2 Bi at 2.44 to 2.53 Å", "O4": "2 Nb at 1.85 and 2.14 Å (156° apart) and 1 Na at 2.69 Å", "O5": "2 Nb at 1.91 and 2.05 Å (153° apart), 1 Na at 2.56 Å and 1 Bi at 2.68 Å", "O6": "4 Bi at 2.17 to 2.58 Å", "O7": "4 Bi (3 at 2.18 to 2.31 and 1 at 2.60 Å)", "O8": "2 Nb at 1.87 and 2.21 Å (151° apart), 1 Na at 2.45 Å and 1 Bi at 2.61 Å", "O9": "2 Nb at 1.96 and 2.09 Å (147° apart) and 1 Bi at 2.42 Å"}, "shortest_distances_of_other_pairs_Å": {"Bi–Nb": 3.29, "Na–Nb": 3.34, "Bi–Bi": 3.67, "Na–Bi": 3.8, "Nb–Nb": 3.86}, "lowest_mixture_of_other_formulas": [{"formula": "NaBi4Nb3O14", "space_group": "C2/c", "share_of_atoms": 0.786, "formation_energy_eV_per_atom": -2.179, "structure_is_by_analogy": true}, {"formula": "BiNbO4", "space_group": "Pnna", "share_of_atoms": 0.214, "formation_energy_eV_per_atom": -2.304, "structure_is_from": "the Materials Project"}], "energy_above_that_mixture_meV_per_atom": -5}, "measured": ["Measured on Na0.5Bi2.5Nb2O9 (alloy, Aurivillius, Cmc21): optical gap 3.46 eV (ceramic, 298 K, Tauc-Lorentz gap, spectroscopic ellipsometry)."], "structure": {"cell": {"a": 5.486, "b": 25.037, "c": 5.541, "beta": 90.85}, "sites": [["Na", "2a", 0.0022, 0, -0.0028], ["Bi", "2a", 0.4919, 0, 0.5184], ["Bi", "4b", 0.0441, 0.3008, 0.5439], ["Bi", "4b", 0.4896, 0.3004, 0.0438], ["Nb", "4b", 0.007, 0.416, 0.9744], ["Nb", "4b", 0.0087, 0.0829, 0.4698], ["O", "2a", 0.0952, 0, 0.4261], ["O", "2a", 0.4467, 0, 0.914], ["O", "4b", 0.0881, 0.3439, 0.9362], ["O", "4b", 0.2261, 0.0892, 0.1533], ["O", "4b", 0.2341, 0.4342, 0.2264], ["O", "4b", 0.2507, 0.2507, 0.2584], ["O", "4b", 0.2834, 0.2498, 0.7593], ["O", "4b", 0.3056, 0.4353, 0.7251], ["O", "4b", 0.3229, 0.0846, 0.6423], ["O", "4b", 0.4482, 0.3438, 0.4496]], "relaxed_in": "r²SCAN", "before_relaxation": {"source": "a calculated one from the Materials Project", "space_group": "Cm", "cell": {"a": 5.496, "b": 25.037, "c": 5.551, "beta": 90.64}, "sites": [["Na", "2a", 0, 0, 0], ["Bi", "2a", 0.4976, 0, 0.5185], ["Bi", "4b", 0.0454, 0.3006, 0.5391], ["Bi", "4b", 0.4896, 0.2999, 0.038], ["Nb", "4b", 0.0041, 0.4157, 0.9736], ["Nb", "4b", 0.0087, 0.0832, 0.4698], ["O", "2a", 0.0989, 0, 0.4214], ["O", "2a", 0.4377, 0, 0.9159], ["O", "4b", 0.0914, 0.3431, 0.9362], ["O", "4b", 0.215, 0.0913, 0.1478], ["O", "4b", 0.2256, 0.4349, 0.2329], ["O", "4b", 0.2528, 0.2499, 0.2594], ["O", "4b", 0.2791, 0.2488, 0.7609], ["O", "4b", 0.3055, 0.4368, 0.7294], ["O", "4b", 0.3273, 0.0855, 0.6371], ["O", "4b", 0.4423, 0.3428, 0.4547]]}}, "notes_on_the_results": {"notes": ["Through its 8 O, Na shares faces with 2 Nb, edges with 2 Bi and 4 Nb, and corners with 2 Bi and 2 Nb. Through its 8 O, Bi1 shares faces with 2 Nb, edges with 2 Na and 4 Nb, and corners with 2 Na and 2 Nb. Through their 6 O, Bi2 and Bi3 each share edges with 6 Bi, and corners with 2 Bi (Bi–O–Bi 115 to 117°) and 2 Nb. Through its 6 O, Nb1 shares a face with 1 Bi, edges with 2 Na, and corners with 3 Bi and 5 Nb (Nb–O–Nb 147 to 156°). Through its 6 O, Nb2 shares a face with 1 Na, edges with 2 Bi, and corners with 1 Na, 2 Bi and 5 Nb (Nb–O–Nb 147 to 156°).", "No moments survive from a start with parallel spins.", "The band gap is indirect, from the zone-boundary point k = (0.5, 0.5, −0.5) to the zone-boundary point k = (0, 1, 0). The least direct gap lies at the zone-boundary point k = (0, 1, 0). Here k is in the reciprocal axes of the conventional cell.", "Without spin–orbit coupling, a wide gap in r²SCAN of an oxide of Bi is typically within about 10% of the measured edge of absorption."]}, "run_times": {"relaxation_and_ground_state": ["The learned potential PET-MAD, first guess at the structure, which DFT may not use (28 atoms): 14 s on 4 vCPUs (Intel Xeon).", "r²SCAN single point, 3 runs (28 atoms): from 30 s (24 k-points) to 82 s (100 k-points) on 4 vCPUs (Intel Xeon), summing to 2.5 min.", "r²SCAN relaxation (28 atoms, 36 k-points, 8 steps): 17 s on 16 vCPUs (Intel Xeon 6975P-C).", "r²SCAN single point with band energies, 2 runs (28 atoms, 36 k-points): 1.9 min (bands at 29 k-points) and 2.1 min (bands at 78 k-points) on 4 vCPUs (Intel Xeon).", "r²SCAN+SOC single point with band energies (28 atoms, 24 k-points, bands at 12 k-points): 1.9 min on 4 vCPUs (Intel Xeon 6975P-C).", "r²SCAN+SOC single point with band energies (28 atoms, 24 k-points, with a search for the band edges over many further k-points): 58 s on 16 vCPUs (Intel Xeon).", "Together these used 55 vCPU-minutes."]}}